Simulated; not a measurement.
{"step": "Hdmap* → dmap* + H*", "abbreviations": {"Hdmap": "1-dimethylamino-2-propanol, C5H13NO", "dmap": "1-dimethylamino-2-propoxide, C5H12NO"}, "face": "Ni₂Al₃(10-11)", "about": "Part of a network of reactions for the thermal atomic layer deposition of Ni2Al3 on itself. The slab was cut from the crystal at rev-vdW-DF2's lattice (a = 4.023, c = 4.895 Å), and is 8.5 Å thick, with its lowest 56% of atoms held and Al outermost. In rev-vdW-DF2 it had the lowest surface energy of 27 endings of 9 low-index faces that aren't polar, each in its smallest cell, at chemical potentials midway between those of the film's equilibria with its two neighbouring solids. In rev-vdW-DF2's tests of this slab with Cl, CO and an adatom, a finer k-mesh than the energies' moved an energy of adsorption by up to 0.01 eV (0.9%), a wider cell (where the site was the same) by 0.01 eV (0.9%), and more held layers by 0.04 eV (2.9%), where the percentages are of those energies' mean size.", "method": "Plane-wave PAW DFT in our DFT code. rev-vdW-DF2 made the structures and vibrations, from starts that learned potentials proposed, and r²SCAN+rVV10, optB88-vdW and RPBE are single points on those structures. optB88-vdW is close kin to rev-vdW-DF2, so their agreement shows little, and RPBE has no dispersion, so it binds large fragments too weakly. A star marks what is adsorbed. Each fragment is alone in its cell on a clean face, where a film that grows is crowded and rough. Energies are electronic, with no zero-point energy unless they say so. The slab is Al60Ni30, with its lowest 50 atoms held, in a cell of 1.21 nm² by 27.5 Å, with a dipole correction. Its k-mesh is 2×2 shifted for structures and 3×3 for energies, which are extrapolated from a Gaussian smearing of 0.2 eV. Each energy had a search for lower electronic states. rev-vdW-DF2's also tested for a magnet, and the other methods have spin only where it found one. Wavenumbers are with the slab held still, so by the reduced mass the stretch of a bond to one of its atoms is too low, by up to about half where that atom is much the lighter. Reactants and products are each at their lowest found, and apart, from runs that aren't among those timed here. Free molecules and solids were relaxed in rev-vdW-DF2 too, in cells and meshes of their own, and each method has one cutoff for them and the slab. Atoms count as bonded within 1.22 times the sum of their covalent radii plus 0.1 Å, and hollows of different stacking aren't told apart.", "search": "The learned potential PET-MAD began 18 scans and 40 guesses with the bonds half made, and refined the lowest, which it also tried at 24 other places. Another learned potential climbed from 32 copies of the lowest tops. DFT tried 3 of the lowest paths, and a lower one may exist. Moves between sites and conformers are taken to be faster than the step. One calculator jumped between all these structures, which is the likely cause of any warning on its trajectory's energy.", "known_errors": ["Against 15 barriers of small molecules on Ru, Rh, Ir and NiAl, derived from measurements (three are those of functionals that match molecular beams, one of them RPBE), the mean absolute error was 0.41 eV (46% of the mean size) in rev-vdW-DF2, 0.50 (55%) in r²SCAN+rVV10, 0.35 (39%) in optB88-vdW and 0.16 (18%) in RPBE. On average rev-vdW-DF2 put the 7 from the gas 0.56 eV (77%) too low, the 5 splittings on the surface 0.29 eV (31%) too low and the 3 recombinations 0.28 eV (22%) too high. In rev-vdW-DF2, 29 differences between them of over 0.2 eV (0.87 on average) were 58% off, and 86% had the right sign. So rev-vdW-DF2 missed our pass mark (0.2 eV and 25%, with differences under 50% off and 85% right in sign). RPBE met it. Trends between faces are barely tested. No measured case had a halogen, a precursor or a large ligand, or was on Mo or a silicide.", "A random 162 steps were searched again on PET-MAD alone, about three times as hard and from another seed. In rev-vdW-DF2 its top was over 0.1 eV lower (about 14% of a typical barrier) in 24, and that much higher in 11. Only 10 of the lower ones were converged saddles that lead to the products, and those were at most 0.5 eV lower.", "As a test of the program alone, VASP made r²SCAN+rVV10 single points on the same structures for 1099 steps of smaller fragments without spin. Its barriers differed from our DFT code's by a mean 0.004 eV (0.6% of their mean size), and by at most 0.03."], "outcome": "The top is a saddle that was converged on DFT's forces, with a negative curvature along its mode. DFT relaxations from its two sides gave the structures before and after it. Those could stop at 0.05 eV/Å, so either may be a shelf and no true minimum.", "top_above_the_reactants_eV": {"rev-vdW-DF2": 0.22, "r²SCAN+rVV10": 0.29, "optB88-vdW": 0.18, "RPBE": 0.27, "range": "0.11 eV, 46% of their mean size (0.11 eV without RPBE)"}, "top_above_the_free_molecule_eV": {"rev-vdW-DF2": -1.13, "r²SCAN+rVV10": -1.19, "optB88-vdW": -1.24, "RPBE": 0.13, "range": "1.37 eV, 149% of their mean size (0.11 eV without RPBE)", "signs": "differ, but only by RPBE's"}, "reaction_energy_eV": {"rev-vdW-DF2": -1.71, "r²SCAN+rVV10": -1.76, "optB88-vdW": -1.85, "RPBE": -1.62, "range": "0.23 eV, 13% of their mean size (0.14 eV without RPBE)", "signs": "agree"}, "rates": {"about": "By transition-state theory, at kT/h over the highest in free energy of the top and the two sides, with no tunnelling, diffusion or count of equivalent paths. Where two fragments meet, a constant is per site, and is to be multiplied by both coverages. The adsorbate's atoms vibrate harmonically on a rigid slab, with imaginary modes and those under 50 cm⁻¹ raised to that, which understates the entropy of what is loosely bound.", "°C": [200, 300, 400], "forward": {"rev-vdW-DF2_zero_point_change_to_the_top_eV": -0.17, "rev-vdW-DF2_prefactor_over_the_top_at_300_°C_per_s": "5.7e+12", "log10_rate_constant_per_s": {"rev-vdW-DF2": [12.2, 12.3, 12.4], "r²SCAN+rVV10": [11.4, 11.7, 11.9], "optB88-vdW": [12.6, 12.7, 12.7], "RPBE": [11.6, 11.8, 12.0], "range": [1.2, 1.0, 0.8], "range_without_RPBE": [1.2, 1.0, 0.8]}}, "backward": {"rev-vdW-DF2_zero_point_change_to_the_top_eV": -0.05, "rev-vdW-DF2_prefactor_over_the_top_at_300_°C_per_s": "1.0e+13", "log10_rate_constant_per_s": {"rev-vdW-DF2": [-7.1, -3.5, -1.0], "r²SCAN+rVV10": [-8.4, -4.6, -2.0], "optB88-vdW": [-8.1, -4.4, -1.8], "RPBE": [-6.7, -3.2, -0.8], "range": [1.7, 1.4, 1.2], "range_without_RPBE": [1.3, 1.1, 1.0]}}, "from_the_gas": {"about": "Of an ideal gas that is trapped at every collision, and then either leaves or takes this step, on 15 sites a nm².", "collisions_per_site_and_s_at_10_Pa": [8000.0, 7200.0, 6700.0], "log10_chance_per_collision": {"rev-vdW-DF2": [0.0, 0.0, 0.0], "r²SCAN+rVV10": [0.0, 0.0, 0.0], "optB88-vdW": [0.0, 0.0, 0.0], "RPBE": [-6.2, -6.0, -5.9], "range": [6.2, 6.0, 5.9], "range_without_RPBE": [0.0, 0.0, 0.0]}}}, "in_rev-vdW-DF2": {"apart": {"Hdmap*": "O to 1 Al; N to 1 Al", "dmap*": "O to 2 Al; N to 1 Al", "H*": "H to 1 Al"}, "along_the_path": {"before": {"eV_against_the_top_on_the_structures_mesh": -0.19, "parting_O7–H8_Å": 1.0, "bonded": "O to 1 Al; N to 1 Al"}, "top": {"eV_against_the_top_on_the_structures_mesh": 0.0, "parting_O7–H8_Å": 1.24, "bonded": "O to 1 Al; H to 1 Al; N to 1 Al"}, "after": {"eV_against_the_top_on_the_structures_mesh": -1.45, "parting_O7–H8_Å": 2.86, "bonded": "O to 1 Al; H to 1 Al; N to 1 Al"}}, "at_the_top": {"bonds_to_the_slab_Å": {"O7–Al(s)": [1.87], "H8–Al(s)": [1.96], "N12–Al(s)": [2.33]}, "own_bonds_Å": {"C1–C5": 1.53, "C5–O7": 1.43, "O7–H8": 1.24, "C5–C9": 1.53, "C9–N12": 1.5, "N12–C13": 1.48, "N12–C17": 1.49}, "bader_charge_e": -0.81, "bader_charges_e": {"C1": 0.03, "C5": 0.5, "O7": -1.24, "C9": 0.28, "N12": -1.06, "C13": 0.27, "C17": 0.28}, "work_function_eV": {"clean": 3.87, "with_it": 2.87}, "largest_move_of_a_slab_atom_Å": 0.27, "wavenumbers_cm-1": "1380i 62 71 76 105 163 185 206 221 233 268 296 323 339 391 449 482 507 549 671 809 865 902 930 975 1000 1052 1067 1071 1111 1140 1155 1183 1209 1273 1288 1328 1354 1367 1378 1403 1415 1426 1426 1437 1439 1449 1456 2884 2891 2897 2919 2944 2967 2969 2973 3006 3015 3023 3031", "structure_Å": "C1 0.00 0.00 4.27; H2 -0.93 -0.55 4.09; H3 -0.24 1.07 4.37; H4 0.44 -0.35 5.22; C5 0.96 -0.23 3.11; H6 1.20 -1.30 3.05; O7 0.28 0.10 1.90; H8 0.02 1.31 1.74; C9 2.22 0.61 3.29; H10 2.51 0.57 4.35; H11 1.98 1.66 3.04; N12 3.43 0.23 2.49; C13 3.82 -1.16 2.81; H14 4.79 -1.38 2.33; H15 3.08 -1.88 2.43; H16 3.92 -1.30 3.90; C17 4.52 1.11 2.99; H18 4.64 0.98 4.08; H19 4.28 2.16 2.76; H20 5.46 0.84 2.49; Al(s) 0.39 -0.44 0.11; Al(s) -0.19 2.54 0.23; Al(s) 3.31 0.51 0.18"}}, "notes": ["No barrier was sought between the gas and its adsorbed state."], "run_times": ["a search for a fragment's poses with the learned potential PET-MAD (110 atoms): 820 s on 16 vCPUs (AMD EPYC).", "a search for a step's saddles with the learned potential PET-MAD (110 atoms): 841 s on 16 vCPUs (AMD EPYC).", "rev-vdW-DF2 search for a saddle and its ends in our DFT code, with the learned potential PET-MAD choosing the steps (110 atoms): 1,473 s on 16 vCPUs (Intel Xeon).", "rev-vdW-DF2 relaxation of a slab in our DFT code (90 atoms): 31 s on 16 vCPUs (AMD EPYC).", "rev-vdW-DF2 single point on a slab in our DFT code, with a search for lower electronic states, 3 runs (90 to 110 atoms): 22 to 587 s each on 16 vCPUs (AMD EPYC, Intel Xeon).", "r²SCAN+rVV10 single point on a slab in our DFT code, with a search for lower electronic states, 2 runs (90 to 110 atoms): 165 to 209 s each on 16 vCPUs (AMD EPYC, Intel Xeon).", "optB88-vdW single point on a slab in our DFT code, with a search for lower electronic states, 2 runs (90 to 110 atoms): 77 to 123 s each on 16 vCPUs (AMD EPYC, Intel Xeon).", "RPBE single point on a slab in our DFT code, with a search for lower electronic states, 2 runs (90 to 110 atoms): 46 to 205 s each on 16 vCPUs (AMD EPYC, Intel Xeon).", "searches for saddles and their ends with a learned potential, and not DFT (110 atoms): 24 s on one shared H100.", "rev-vdW-DF2 force constants of an adsorbate by finite differences in our DFT code, 4 runs (110 atoms): 433 to 1,934 s each on 16 vCPUs (AMD EPYC, Intel Xeon)."]}